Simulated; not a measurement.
{"formula": "ScIr", "space_group": "Pm-3m", "property": "relaxed structure and formation energy", "method": {"name": "r²SCAN", "program": "our DFT code", "known_error": "On alloys and other crystals with few anions or none in our tests, it missed measured formation enthalpies by 0.05 eV per atom and volumes by 1.5% on average."}, "notes": ["A learned potential took the relaxation's first steps, and DFT finished it. No distortion of lower symmetry was looked for, except any that an order of spins or orbitals brings, so the crystal may be unstable against one.", "The values with spin–orbit coupling rest on a further run, with no atom moved. All the others leave it out. In our tests on six compounds, our DFT code and VASP differed by 0.01 eV per atom on average in the coupling's effect on the formation energy.", "The hull is built from a list of measured and predicted phases of these elements, in the same method. Most of those were relaxed by a learned potential and then loosely by DFT, which in a few left the potential's cell as it was.", "In our tests the cohesive energies of 22 transition metals missed by 0.4 eV per atom on average, and a compound carries its elements' errors in proportion.", "The states at the Fermi level are averaged over about 0.1 eV.", "The formation energy is relative to hcp Sc (ferromagnetic in r²SCAN, unlike the real metal; the moments lower it by about 40 meV per atom) and fcc Ir.", "Our list of phases has no other structure of this formula, so none was compared."], "structure": {"cell": {"a": 3.212}, "sites": [["Sc", "1a", 0, 0, 0], ["Ir", "1b", 0.5, 0.5, 0.5]], "relaxed_in": "r²SCAN", "before_relaxation": {"source": "a measured one from the Crystallography Open Database", "space_group": "Pm-3m", "cell": {"a": 3.206}, "sites": [["Sc", "1a", 0, 0, 0], ["Ir", "1b", 0.5, 0.5, 0.5]]}}, "values": {"formation_energy_eV_per_atom": -1.122, "energy_above_hull_meV_per_atom": 0, "cohesive_energy_eV_per_atom": 6.7, "band_gap_eV": 0.0, "states_at_fermi_level_per_eV_per_atom": 0.19, "unenhanced_sommerfeld_coefficient_mJ_per_K2_per_mol_of_atoms": 0.44, "density_g_per_cm3": 11.88, "volume_Å3_per_atom": 16.57, "magnetic_order": "none", "formation_energy_with_spin_orbit_eV_per_atom": -1.103, "band_gap_with_spin_orbit_eV": 0.0, "states_at_fermi_level_with_spin_orbit_per_eV_per_atom": 0.16, "dimensions_of_bonding": 3, "is_polar": false, "nearest_neighbours_Å": {"Sc–Ir": 2.78}, "neighbours": {"Sc": "8 Ir at 2.78 Å and 6 Sc at 3.21 Å", "Ir": "8 Sc at 2.78 Å and 6 Ir at 3.21 Å"}, "lowest_mixture_of_other_formulas": [{"formula": "Sc6Ir5", "space_group": "Immm", "share_of_atoms": 0.786, "formation_energy_eV_per_atom": -1.041, "structure_is_from": "Alexandria"}, {"formula": "ScIr2", "space_group": "P6_3/mmc", "share_of_atoms": 0.214, "formation_energy_eV_per_atom": -0.848, "structure_is_from": "OQMD"}], "energy_above_that_mixture_meV_per_atom": -122}, "measured": ["Measured at an unlisted temperature: a = 3.206 Å (Transactions of the Metallurgical Society of AIME 224, 1082, 1962; COD 1537629). The relaxed volume is 0.6% larger.", "The measured enthalpy of formation is −0.93 ± 0.031 eV per atom, by direct synthesis calorimetry, taken here to be of the form with space group Pm-3m (Selhaoui and Kleppa, Journal of Alloys and Compounds, 1993).", "A measured enthalpy of formation is usually for about 298 K, and from the elements in their standard states. It includes zero-point motion and the heat that the compound and its elements take up from 0 K, which a calculated formation energy leaves out.", "Measured: formation enthalpy -179.4 kJ/mol (powder, direct synthesis calorimetry).", "Measured: formation enthalpy -180 kJ/mol (give or take 0.031, by direct synthesis calorimetry).", "Measured: volume 16.48 Å³/atom (diffraction)."], "notes_on_the_results": {"notes": ["The ScIr₂ in the mixture lies 37 meV per atom below a measured form, which is in space group Fd-3m (COD 2310175).", "The relaxed crystal is itself among the listed phases, one from the Materials Project, and the Materials Project or the COD lists a sample in its space group.", "No lower state came from starting with parallel spins.", "It has no gap, as the valence and conduction bands overlap, by at least 0.61 eV.", "With spin–orbit coupling it has no gap, as the valence and conduction bands overlap by at least 0.35 eV. Without it there is none, as they overlap by at least 0.61 eV. The two overlaps come from different k-points, so a change in them needn't all be the coupling's."]}, "run_times": {"relaxation_and_ground_state": ["Our DFT code, r²SCAN single point, 4 runs (2 atoms): from 1 s (1,458 k-points, light settings) to 7 s (1,458 k-points, spin-polarised, light settings) on 4 vCPUs, summing to 11 s.", "Our DFT code, r²SCAN relaxation, 2 runs (2 atoms): 5 s (2,916 k-points, 4 steps) and 13 s (6,912 k-points, 2 steps) on 4 vCPUs (AMD EPYC).", "Our DFT code, r²SCAN single point with band energies, 4 runs (2 atoms, 1,372 k-points): from 1 s (bands at 14 k-points) to 5 s (bands at 673 k-points) on 4 vCPUs, summing to 12 s.", "Our DFT code, r²SCAN single point with density of states (2 atoms, 4,394 k-points): 5 s on 4 vCPUs (Intel Xeon).", "Our DFT code, r²SCAN+SOC single point with density of states (2 atoms, 4,394 k-points): 19 s on 4 vCPUs (Intel Xeon).", "Our DFT code, r²SCAN+SOC single point with band energies (2 atoms, 4,394 k-points, bands at 11 k-points): 15 s on 4 vCPUs (Intel Xeon).", "Together these used 5.3 vCPU-minutes."]}}